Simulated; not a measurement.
{"formula": "CsCuCdS2", "space_group": "Cmme", "property": "Bader charges", "method": {"name": "r²SCAN+rVV10, with Bader's analysis of the density", "program": "our DFT code", "known_error": "In our tests on over 100 crystals, our DFT code's and VASP's mean charges of an element differed by 0.01 e in the median, and by about 0.3 e at most, in perchlorates, where our DFT code's match a calculation with all the electrons."}, "notes": ["A Bader charge is not an oxidation state: in a salt it's usually smaller, and in an alloy it also counts how the atoms share the space.", "Our own script averages the atoms' charges, and gives any maximum of the density on a bond between two like atoms of a non-metal or metalloid to those atoms.", "The remaining notes are on the crystal's structure and ground state.", "r²SCAN+rVV10 puts Cu's and Ag's filled d levels too high, so such a compound's gap is typically 0.6 to 1.1 eV too narrow, and can close."], "values": {"mean_charges_e": {"Cs": 0.81, "Cu": 0.34, "Cd": 0.85, "S": -1.0}, "mean_basin_volumes_Å3": {"Cs": 36.2, "Cu": 17.9, "Cd": 18.6, "S": 29.3}}, "structure": {"cell": {"a": 6.429, "b": 14.149, "c": 5.778}, "sites": [["Cs", "4g", 0, 0.25, 0.2408], ["Cu", "4c", 0, 0, 0], ["Cd", "4b", 0.25, 0, 0.5], ["S", "8m", 0, 0.1059, 0.7353]], "relaxed_in": "r²SCAN+rVV10", "starting_structure": "a calculated one, made by putting other elements into a structure from the Materials Project or the Crystallography Open Database and relaxing it with the learned potential PET-OMat"}, "ground_state": {"method": "r²SCAN+rVV10", "program": "our DFT code", "energy_above_hull_meV_per_atom": 2, "magnetic_order": "none"}, "run_times": {"this_property": ["Our DFT code, r²SCAN+rVV10 single point with Bader charges (10 atoms, 160 k-points): 16 s on 4 vCPUs (AMD EPYC)."]}}